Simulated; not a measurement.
{"formula": "BaAc2ZnO5", "space_group": "I4/mcm", "property": "band gap", "method": {"name": "HSE06, without phonons or spin–orbit coupling, but for the values that name the coupling", "program": "dft", "known_error": "In our tests on crystals other than halides to which it gave 4 to 6 eV, HSE06 missed 14 measured band gaps by 0.4 eV on average, nearly always too narrow, and 28 edges of absorption by as much, either way."}, "notes": ["The change that spin–orbit coupling makes to the gap is from HSE06 made self-consistent with it.", "Coordinates of k are in the reciprocal axes of the conventional cell."], "values": {"band_gap_eV": 4.94, "gap_type": "indirect", "valence_top_at": "Γ", "conduction_bottom_at": "zone-boundary point k = (0, 0, 1)", "least_direct_gap_eV": 5.0, "least_direct_gap_at": "Γ", "band_gap_with_spin_orbit_eV": 4.81, "least_direct_gap_with_spin_orbit_eV": 4.86}, "structure": {"cell": {"a": 7.132, "c": 11.664}, "sites": [["Ba", "4a", 0, 0, 0.25], ["Zn", "4b", 0, 0.5, 0.25], ["Ac", "8h", 0.1738, 0.6738, 0], ["O", "4c", 0, 0, 0], ["O", "16l", 0.1437, 0.6437, 0.3635]], "relaxed_in": "r²SCAN", "starting_structure": "a calculated one from the Alexandria database"}, "ground_state": {"method": "r²SCAN", "program": "dft", "energy_above_hull_meV_per_atom": 0, "band_gap_eV": 3.96, "band_gap_with_spin_orbit_eV": 3.86, "magnetic_order": "none"}, "run_times": {"this_property": ["HSE06 single point with band energies (18 atoms, 16 k-points, bands at 4 k-points): 21 s on 16 vCPUs (AMD EPYC).", "HSE06 single point (18 atoms, 16 k-points): 17 s on 16 vCPUs (Intel Xeon).", "HSE06+SOC single point (18 atoms, 16 k-points): 3.0 min on 32 vCPUs (AMD EPYC).", "Together these used 1.8 vCPU-hours."]}}